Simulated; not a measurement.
{"material": "Cu7Cd4As", "space_group": "Pnnm (58)", "method": "Plane-wave PAW DFT in our DFT code, on a perfect, fully ordered crystal, which may really be disordered, or stable only at another pressure or temperature. The main method, r²SCAN, relaxed it at 0 K within its space group, and searched its primitive cell for a lower electronic or magnetic state. Its Fermi surface is in r²SCAN, PBEsol, LAK (the meta-GGA of Lebeda, Aschebrock and Kümmel), HSE06 and r²SCAN with spin–orbit coupling, all from that structure and any moments, with no further search. Spin–orbit coupling is left out unless it's named. The interpolated bands were cut into sheets at a row of energies, for a thermal mean at 295 K, and Chambers's formula was summed over the electrons' semiclassical orbits on them, without magnetic breakdown. Except in any section on phonons, the scattering isn't calculated. Every state is assumed to have either the same mean free path λ or the same relaxation time, whose size then cancels from the weak-field Hall coefficient. In r²SCAN, PBEsol, LAK, HSE06 and r²SCAN with spin–orbit coupling the sheets are the program's coarser ones, since the run with the usual ones failed. The Hall tensors for assumed scattering in r²SCAN, PBEsol, LAK, HSE06 and r²SCAN with spin–orbit coupling, at 295 K, and any bands' parts of them, come instead from further runs, in which our own code summed the weak-field limit of Chambers's formula over the sheets' triangles, with no orbits. Those sheets were cut at the usual accuracy.", "definitions": "The Hall tensor R is that of E = (R B) × J, and is negative for electrons. Its mean is a third of its trace. The Hall density is 1/|eR|, from that mean, and counts the carriers only for a single round pocket. ρλ is the resistivity times an equal path, and its mean is that of the mean conductivity. The Hall mobility is the size of the mean R over the mean resistivity, so in an anisotropic metal it mixes directions. It's left out where the anisotropy is extreme, or puts it above the mobility for every choice of axes. The ballistic conductance is per area of the named plane. x lies along a, y in the plane of a and b, and z at right angles to both.", "tests": "Our tests, as shares of a Hall tensor's largest component (or of 0.5e-10 m³/C, if that is more), for assumed scattering: in the main method, finer meshes and sheets moved about 4,000 metals' tensors at 0 K by a median 0.3%, about one in 100 by over 10%, and the worst by 56%. Our own sum over the triangles stands in for the orbits where the usual sheets failed, where ρλ differs over tenfold between directions, or where the tensors at 0 and 295 K lie very far apart. In PBEsol, VASP with BoltzTraP2 repeated 131 cells of up to 8 atoms within a median 2.5% for equal paths and 5% for equal times, though a tenth were over about 20% off, and the worst 73%. The finer settings moved the mean transverse magnetoresistance at 100 T nm by a median 0.3% of itself and up to 20%, where it's over 0.001%. HSE06's k-mesh is twice as coarse as the others', and neither it nor the phonons' meshes were tested.", "lab_check": "Our Hall coefficients missed their lab check, which was fixed beforehand for equal paths. In 15 nonmagnetic compounds at room temperature, two of them silicides and none an aluminide, the main method's differed from the measured ones by a median 59%, with one sign wrong, and 5 of 14 elements' signs were wrong too. For equal times the compounds' differed by 57%, with no sign wrong. With the phonons' own scattering they differed by 39%, with no sign wrong, in the 14 that gave a value. Most of the measurements are of films or were read off figures, and three doubtful ones were left out. Other studies of three of our worst misses, which we looked for only afterwards, differ from those used by up to tenfold and lie nearer to ours, so these figures may overstate our errors up to twofold.", "doubts": ["Some of these results are doubtful; see the notes after them."], "with_the_phonons'_scattering": "Its phonons weren't calculated, so its stability is unchecked too.", "Hall_coefficient_at_295_K_for_assumed_scattering_1e-10_m3_C": {"r²SCAN": {"equal_mean_free_paths": {"field along a": 0.344, "field along b": 0.049, "field along c": 1.98, "mean": 0.79}, "equal_relaxation_times": {"field along a": -0.231, "field along b": 0.573, "field along c": -0.228, "mean": 0.038}}, "PBEsol": {"equal_mean_free_paths": {"field along a": 1.07, "field along b": 0.675, "field along c": 2.53, "mean": 1.43}, "equal_relaxation_times": {"field along a": 0.055, "field along b": 0.779, "field along c": 0.516, "mean": 0.45}}, "LAK": {"equal_mean_free_paths": {"field along a": -0.003, "field along b": 0.124, "field along c": 1.98, "mean": 0.7}, "equal_relaxation_times": {"field along a": -0.493, "field along b": 0.415, "field along c": -0.639, "mean": -0.239}}, "HSE06": {"equal_mean_free_paths": {"field along a": 0.97, "field along b": 0.276, "field along c": 2.43, "mean": 1.22}, "equal_relaxation_times": {"field along a": 0.409, "field along b": -0.112, "field along c": -0.71, "mean": -0.138}}, "r²SCAN with spin–orbit coupling": {"equal_mean_free_paths": {"field along a": 0.319, "field along b": -0.026, "field along c": 1.86, "mean": 0.718}, "equal_relaxation_times": {"field along a": -0.246, "field along b": 0.545, "field along c": -0.312, "mean": -0.004}}}, "its_mean_for_equal_paths": {"sign": "All 5 methods with a value have it positive, though they share that assumption.", "range_across_methods_1e-10_m3_C": 0.73, "as_percent_of_their_mean_size": 75.0, "equal_times_give_the_opposite_sign_in": ["LAK", "HSE06"]}, "from_that_mean": {"r²SCAN": {"sign": "as of holes", "Hall_density_1e22_per_cm3": 7.9, "Hall_density_per_atom": 1.17, "Hall_mobility_for_each_nm_of_path_cm2_V_s": 0.459}, "PBEsol": {"sign": "as of holes", "Hall_density_1e22_per_cm3": 4.38, "Hall_density_per_atom": 0.648, "Hall_mobility_for_each_nm_of_path_cm2_V_s": 0.869}, "r²SCAN with spin–orbit coupling": {"sign": "as of holes", "Hall_density_1e22_per_cm3": 8.69, "Hall_density_per_atom": 1.29, "Hall_mobility_for_each_nm_of_path_cm2_V_s": 0.413}}, "by_band_in_r²SCAN_for_equal_paths": {"about": "The bands near the Fermi level, upwards in energy, but for those with next to no part. Two that a screw axis sticks together on a face of the zone count as one.", "bands": [{"percent_of_the_conductivity": 51.1, "part_of_the_mean_Hall_coefficient_1e-10_m3_C": 7.77}, {"percent_of_the_conductivity": 48.9, "part_of_the_mean_Hall_coefficient_1e-10_m3_C": -6.98}]}, "magnetoresistance": {"about": "The rise of the resistivity in a field, in % and to no finer than 0.001, for equal paths. It depends only on the field times the path. A mean is over fields and currents along x, y and z. These values have no lab check.", "transverse_mean": {"r²SCAN": {"100 T nm": 6.2, "1000 T nm": 120.0}, "PBEsol": {"100 T nm": 6.4, "1000 T nm": 130.0}, "LAK": {"100 T nm": 5.8, "1000 T nm": 110.0}, "HSE06": {"100 T nm": 5.6, "1000 T nm": 120.0}, "r²SCAN with spin–orbit coupling": {"100 T nm": 7.1, "1000 T nm": 130.0}}, "longitudinal_mean": {"r²SCAN": {"100 T nm": 3.2, "1000 T nm": 41.0}, "PBEsol": {"100 T nm": 3.4, "1000 T nm": 43.0}, "LAK": {"100 T nm": 2.9, "1000 T nm": 38.0}, "HSE06": {"100 T nm": 2.6, "1000 T nm": 36.0}, "r²SCAN with spin–orbit coupling": {"100 T nm": 3.1, "1000 T nm": 36.0}}, "in_r²SCAN_at_100_T_nm": {"field along x": {"current along x": 3.5, "current along y": 7.9, "current along z": 7.3}, "field along y": {"current along x": 4.8, "current along y": 2.8, "current along z": 6.3}, "field along z": {"current along x": 4.9, "current along y": 5.8, "current along z": 3.2}}}, "Fermi_surface": {"r²SCAN": {"rho_lambda_1e-16_ohm_m2": {"along a": 18.9, "along b": 15.9, "along c": 17.1, "mean": 17.2}, "mean_speed_1e5_m_s": 6.39, "ballistic_conductance_1e15_S_m2": {"(001)": 0.433, "(100)": 0.408, "(010)": 0.45, "(110)": 0.427, "(101)": 0.418, "(011)": 0.445, "(111)": 0.433}}, "PBEsol": {"rho_lambda_1e-16_ohm_m2": {"along a": 17.6, "along b": 15.2, "along c": 16.7, "mean": 16.4}, "mean_speed_1e5_m_s": 6.23, "ballistic_conductance_1e15_S_m2": {"(001)": 0.448, "(100)": 0.436, "(010)": 0.471, "(110)": 0.451, "(101)": 0.436, "(011)": 0.462, "(111)": 0.452}}, "LAK": {"rho_lambda_1e-16_ohm_m2": {"along a": 19.7, "along b": 16.3, "along c": 17.6, "mean": 17.8}, "mean_speed_1e5_m_s": 6.34, "ballistic_conductance_1e15_S_m2": {"(001)": 0.421, "(100)": 0.391, "(010)": 0.439, "(110)": 0.413, "(101)": 0.405, "(011)": 0.431, "(111)": 0.42}}, "HSE06": {"rho_lambda_1e-16_ohm_m2": {"along a": 20.5, "along b": 17.3, "along c": 17.8, "mean": 18.4}, "mean_speed_1e5_m_s": 7.37, "ballistic_conductance_1e15_S_m2": {"(001)": 0.409, "(100)": 0.377, "(010)": 0.417, "(110)": 0.393, "(101)": 0.4, "(011)": 0.419, "(111)": 0.408}}, "r²SCAN with spin–orbit coupling": {"rho_lambda_1e-16_ohm_m2": {"along a": 19.0, "along b": 16.2, "along c": 17.2, "mean": 17.4}, "mean_speed_1e5_m_s": 6.32, "ballistic_conductance_1e15_S_m2": {"(001)": 0.43, "(100)": 0.404, "(010)": 0.442, "(110)": 0.423, "(101)": 0.415, "(011)": 0.441, "(111)": 0.429}}}, "at_0_K": {"Hall_coefficient_1e-10_m3_C": {"r²SCAN": {"equal_mean_free_paths": {"field along a": -0.855, "field along b": -2.25, "field along c": 1.36, "mean": -0.583}, "equal_relaxation_times": {"field along a": -0.302, "field along b": 0.172, "field along c": -0.39, "mean": -0.173}}}, "largest_change_of_a_component_with_finer_meshes_and_sheets_in_r²SCAN": {"equal_mean_free_paths": {"1e-10_m3_C": 0.005, "percent_of_the_largest_component": 0.2}, "equal_relaxation_times": {"1e-10_m3_C": 0.011, "percent_of_the_largest_component": 2.9}}}, "copper_calculated_likewise": {"Hall_coefficient_at_295_K_1e-10_m3_C": {"with_the_phonons'_scattering": {"r²SCAN": -0.399, "PBEsol": -0.389, "RPBE": -0.477}, "equal_mean_free_paths": {"r²SCAN": -0.357, "PBEsol": -0.358, "LAK": -0.35, "HSE06": -0.375}, "equal_relaxation_times": {"r²SCAN": -0.452, "PBEsol": -0.453, "LAK": -0.444, "HSE06": -0.472}}, "transverse_magnetoresistance_at_100_T_nm_percent": {"r²SCAN": 0.027, "PBEsol": 0.027, "LAK": 0.027, "HSE06": 0.028}}, "structure_in_r²SCAN": {"conventional_cell": {"lengths_A": [7.1225, 9.8461, 5.066], "angles_deg": [90.0, 90.0, 90.0]}, "primitive_vectors_A": [[7.1225, 0.0, 0.0], [0.0, 9.8461, 0.0], [0.0, 0.0, 5.066]], "fractional_sites": [["Cu", 0.0, 0.0, 0.0], ["Cu", 0.5, 0.5, 0.5], ["Cu", 0.0184, 0.2506, 0.0], ["Cu", 0.9816, 0.7494, 0.0], ["Cu", 0.4816, 0.7506, 0.5], ["Cu", 0.5184, 0.2494, 0.5], ["Cu", 0.2388, 0.6221, 0.2552], ["Cu", 0.7612, 0.3779, 0.2552], ["Cu", 0.2612, 0.1221, 0.2448], ["Cu", 0.7388, 0.8779, 0.2448], ["Cu", 0.7612, 0.3779, 0.7448], ["Cu", 0.2388, 0.6221, 0.7448], ["Cu", 0.7388, 0.8779, 0.7552], ["Cu", 0.2612, 0.1221, 0.7552], ["Cd", 0.3412, 0.8687, 0.0], ["Cd", 0.6588, 0.1313, 0.0], ["Cd", 0.1588, 0.3687, 0.5], ["Cd", 0.8412, 0.6313, 0.5], ["Cd", 0.4057, 0.3658, 0.0], ["Cd", 0.5943, 0.6342, 0.0], ["Cd", 0.0943, 0.8658, 0.5], ["Cd", 0.9057, 0.1342, 0.5], ["As", 0.0, 0.5, 0.0], ["As", 0.5, 0.0, 0.5]]}, "notes_on_the_results": {"doubts": ["For a field along at least one axis, the Hall coefficient's sign depends on the scattering.", "In r²SCAN its bands' parts of the mean Hall coefficient for equal paths nearly cancel, so unequal scattering could change even its sign."]}, "run_times": ["r²SCAN relaxation of the crystal, with a search for lower electronic states, in our DFT code (24 atoms): 693 s on 32 vCPUs (AMD EPYC 9755).", "r²SCAN Fermi sheets at 295 K, with their orbits in a magnetic field, in our DFT code, in which at least one calculation stopped for want of memory: 469 s on 16 vCPUs (AMD EPYC).", "r²SCAN Fermi sheets at 295 K, with their orbits in a magnetic field, in our DFT code (24 atoms): 207 s on 16 vCPUs (AMD EPYC).", "r²SCAN Fermi sheets at 0 K, with their orbits in a magnetic field, in our DFT code, 2 runs (24 atoms): 111 to 274 s each on 16 vCPUs (AMD EPYC).", "PBEsol Fermi sheets at 295 K, with their orbits in a magnetic field, in our DFT code, in which at least one calculation stopped for want of memory: 452 s on 16 vCPUs (Intel Xeon).", "PBEsol Fermi sheets at 295 K, with their orbits in a magnetic field, in our DFT code (24 atoms): 441 s on 16 vCPUs (Intel Xeon).", "LAK Fermi sheets at 295 K, with their orbits in a magnetic field, in our DFT code, in which at least one calculation stopped for want of memory: 465 s on 16 vCPUs (Intel Xeon).", "LAK Fermi sheets at 295 K, with their orbits in a magnetic field, in our DFT code (24 atoms): 366 s on 16 vCPUs (Intel Xeon).", "HSE06 Fermi sheets at 295 K, with their orbits in a magnetic field, in our DFT code, in which at least one calculation stopped for want of memory: 994 s on 16 vCPUs (Intel Xeon).", "HSE06 Fermi sheets at 295 K, with their orbits in a magnetic field, in our DFT code (24 atoms): 639 s on 16 vCPUs (Intel Xeon).", "r²SCAN with spin–orbit coupling Fermi sheets at 295 K, with their orbits in a magnetic field, in our DFT code, in which at least one calculation stopped for want of memory: 1,766 s on 16 vCPUs (Intel Xeon).", "r²SCAN with spin–orbit coupling Fermi sheets at 295 K, with their orbits in a magnetic field, in our DFT code (24 atoms): 660 s on 16 vCPUs (AMD EPYC).", "r²SCAN Fermi sheets at 295 K, for the sum over their triangles, in our DFT code (24 atoms): 3,919 s on 16 vCPUs (Intel Xeon).", "PBEsol Fermi sheets at 295 K, for the sum over their triangles, in our DFT code (24 atoms): 1,980 s on 16 vCPUs (AMD EPYC).", "LAK Fermi sheets at 295 K, for the sum over their triangles, in our DFT code (24 atoms): 1,814 s on 16 vCPUs (AMD EPYC).", "HSE06 Fermi sheets at 295 K, for the sum over their triangles, in our DFT code (24 atoms): 2,901 s on 16 vCPUs (AMD EPYC).", "r²SCAN with spin–orbit coupling Fermi sheets at 295 K, for the sum over their triangles, in our DFT code, in which at least one calculation stopped for want of memory: 408 s on 16 vCPUs (AMD EPYC).", "r²SCAN with spin–orbit coupling Fermi sheets at 295 K, for the sum over their triangles, in our DFT code (24 atoms): 7,084 s on 32 vCPUs (AMD EPYC)."]}